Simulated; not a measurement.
{"reaction": "Mo(OtBu)5 → Mo(OtBu)4 + OtBu", "what": "Loss of OtBu from pentakis(tert-butoxo)molybdenum as a radical, in the gas", "ligands": {"OtBu": "tert-butoxo"}, "about": "Each species is calculated as one uncharged molecule in vacuum, in its lowest form found, whatever its form in a real solid, liquid or vapour. Molecules are chosen to fill series, and some have never been made.", "series": ["Loss of OtBu from M(OtBu)5 as a radical, in the gas", "Loss of X from MoX5 as a radical, in the gas", "Loss of OtBu from Mo(OtBu)ₙ as a radical, in the gas"], "method": {"program": "The DFT code, in Gaussian basis sets, with all electrons and scalar relativity (X2C).", "structures": "Shapes, conformers and spins were searched with the learned potential OrbMol-v2. The lowest few of each spin were then relaxed in PBE0-D3(BJ), which also gave the harmonic vibrations. That used x2c-TZVPPall on C and H, and the energies' basis on other atoms.", "energies": "Single points on those structures, each with a search for lower electronic states, in x2c-TZVPPall (quadruple zeta from K on) with added diffuse functions, and with no counterpoise correction. Open shells are unrestricted, and so is a singlet where that lowers it. Each species has the spin that is lowest in ωB97M-V, which is the main method. ωB97M(2) is a double hybrid. Its second-order term can fail badly for a partly filled d shell, above all in the first row.", "thermal_terms": "An ideal gas at 1 bar, of rigid rotors with PBE0-D3(BJ)'s unscaled harmonic vibrations. The entropy of modes under about 100 cm⁻¹ is damped by Grimme's formula. Only one conformer counts, so entropies and free energies of floppy molecules are rough. All the methods share these terms, and the spin–orbit shift.", "charges_and_bond_orders": "Intrinsic charges and spin populations come from the DFT code's own form of intrinsic atomic orbitals, and bond orders are Wiberg–Mayer indices in similar orbitals.", "spin_orbit_coupling": "Its shift is that of self-consistent two-component PBE0, in a triple-zeta basis with spin–orbit core potentials on heavy atoms. A light degenerate radical has its first-order lowering instead, and a free F, Cl or Br atom has its hydride's shift plus that lowering (an atom's from the DFT code's built-in PBE atom)."}, "check_against_measurements": "This reaction counts as unchecked, as the check had too few cases like it. On 30 measured transition metals' bond enthalpies (nearly all to F, Cl or methyl, and none of them to Zr or Hf), ωB97M-V is off by a mean of 18 kJ/mol (4.8%), and passes the marks that were set beforehand.", "check_of_the_search": "Of 139 random reactions that were searched again, with 2.5 times the effort and other random starts, 0 of 263 species and 2 of 32 saddles came out over 4 kJ/mol lower. The largest fall in a barrier was 41 kJ/mol (13%). The reaction enthalpies moved by a mean of 0.1 kJ/mol (0.04%). That leaves out 1 whose repeat hadn't ended.", "doubts": ["Some of these results are doubtful; see the notes after them."], "products_less_reactants": {"enthalpy_at_298_K_kJ_per_mol": {"ωB97M-V": 261.2, "PBE0-D3(BJ)": 264.2, "r²SCAN-D4": 275.0, "ωB97M(2)": 272.5}, "agreement": "The 4 values agree on its sign. They span 14 kJ/mol, or 5% of ωB97M-V's.", "its_parts_kJ_per_mol": {"ωB97M-V electronic energy": 271.5, "spin–orbit shift": -1.0, "PBE0-D3(BJ) zero-point energy": -11.0, "heating to 298 K": 1.7}, "PBE0-D3(BJ)_entropy_at_298_K_J_per_mol_K": 207, "ωB97M-V_Gibbs_energy_at_1_bar_kJ_per_mol": {"298 K": 199, "500 K": 157, "700 K": 115}, "D3(BJ)_dispersion's_part_of_PBE0's_value_kJ_per_mol": 43.5}, "the_broken_bond_in_PBE0-D3(BJ)": {"ligand": "OtBu", "distances_Å": {"Mo–O": 1.931}, "bond_order": 0.79, "relaxed_force_constant_N_per_m": 284, "ligand's_intrinsic_charge_e": -0.41, "ligand's_Bader_charge_e": -0.56, "electronic_energy_to_part_the_unrelaxed_fragments_kJ_per_mol": 385, "their_relaxation_afterwards_kJ_per_mol": {"the rest": -105, "the ligand": -5}}, "ceilings_on_the_rate": {"method": "A rough ceiling, as no path was searched: the equilibrium constant, times the rate at which the two products would rejoin if every collision of hard spheres 5 Å across did so, and at most kT/h. A barrier to rejoining, a change of spin or the need to line up makes the real rate lower, perhaps by powers of ten. It's the forward rate alone, in the high-pressure limit, so a small molecule at a reactor's pressure can be far slower, and a surface far faster. The rates aren't checked against measurements, and an error of 10 kJ/mol changes one 8-fold at 300 °C. The methods share their entropies, whose error can be tenfold too, and isn't in the spread.", "200 °C": {"log10_of_the_rate_per_s": {"ωB97M-V": -8.2, "PBE0-D3(BJ)": -8.6, "r²SCAN-D4": -9.8, "ωB97M(2)": -9.5}, "spread_across_methods_in_powers_of_ten": 1.5, "in_ωB97M-V": {"set_by": "the products' parting", "ΔH_kJ_per_mol": 259, "log10_of_the_prefactor_of_exp(−ΔH/RT)_per_s": 20.4}}, "300 °C": {"log10_of_the_rate_per_s": {"ωB97M-V": -3.3, "PBE0-D3(BJ)": -3.5, "r²SCAN-D4": -4.5, "ωB97M(2)": -4.3}, "spread_across_methods_in_powers_of_ten": 1.3, "in_ωB97M-V": {"set_by": "the products' parting", "ΔH_kJ_per_mol": 258, "log10_of_the_prefactor_of_exp(−ΔH/RT)_per_s": 20.2}}, "400 °C": {"log10_of_the_rate_per_s": {"ωB97M-V": 0.2, "PBE0-D3(BJ)": 0.0, "r²SCAN-D4": -0.8, "ωB97M(2)": -0.6}, "spread_across_methods_in_powers_of_ten": 1.1, "in_ωB97M-V": {"set_by": "the products' parting", "ΔH_kJ_per_mol": 256, "log10_of_the_prefactor_of_exp(−ΔH/RT)_per_s": 20.1}}}, "species": [{"species": "Mo(OtBu)5", "name": "pentakis(tert-butoxo)molybdenum", "formula": "C20H45MoO5", "spin": "doublet", "⟨S²⟩_in_ωB97M-V": 0.753, "starts_relaxed": {"by the learned potential": 56, "by DFT, until clearly higher": 1}, "in_PBE0-D3(BJ)": {"bonds_to_the_centre": [{"ligand": "OtBu", "count": 1, "distances_Å": {"Mo–O": 1.92}, "bond_order": 0.8, "relaxed_force_constant_N_per_m": 299, "ligand's_intrinsic_charge_e": -0.39}, {"ligand": "OtBu", "count": 2, "distances_Å": {"Mo–O": 1.888}, "bond_order": 0.89, "relaxed_force_constant_N_per_m": 339, "ligand's_intrinsic_charge_e": -0.35}, {"ligand": "OtBu", "count": 1, "distances_Å": {"Mo–O": 1.817}, "bond_order": 1.01, "relaxed_force_constant_N_per_m": 390, "ligand's_intrinsic_charge_e": -0.25}, {"ligand": "OtBu", "count": 1, "distances_Å": {"Mo–O": 1.931}, "bond_order": 0.79, "relaxed_force_constant_N_per_m": 284, "ligand's_intrinsic_charge_e": -0.41}], "angles_degrees": {"O–Mo–O": [86, 89, 95, 96, 116, 119, 124, 169]}, "centre's_charge_e": {"intrinsic": 1.75, "Bader": 2.62}, "centre's_intrinsic_spin_population": 0.88, "dipole_moment_D": 1.94, "highest_filled_level_eV": -5.24, "orbital_gap_eV": 3.4, "zero_point_energy_kJ_per_mol": 1653.1, "entropy_at_298_K_J_per_mol_K": 883, "strongest_harmonic_infrared_bands_[cm⁻¹,km/mol]": [[586, 271], [972, 899], [1201, 421], [1213, 316], [3132, 368]], "atoms_Å": "Mo 0.000 0.000 0.000; C -0.808 -4.085 0.717; C -0.120 -2.847 1.279; C 1.391 -2.994 1.144; C -0.514 -2.651 2.738; O -0.591 -1.751 0.520; H -0.507 -4.981 1.263; H -1.892 -3.981 0.793; H -0.549 -4.216 -0.336; H 1.742 -3.865 1.702; H 1.662 -3.126 0.096; H 1.898 -2.110 1.528; H -1.599 -2.575 2.830; H -0.179 -3.498 3.342; H -0.068 -1.739 3.128; C -3.994 0.755 -1.161; C -3.022 -0.270 -0.589; C -3.526 -0.760 0.759; C -2.844 -1.414 -1.575; O -1.787 0.434 -0.425; H -4.969 0.296 -1.336; H -4.126 1.588 -0.469; H -3.622 1.148 -2.109; H -2.841 -1.494 1.176; H -3.610 0.078 1.453; H -4.513 -1.215 0.649; H -2.145 -2.151 -1.184; H -2.461 -1.031 -2.524; H -3.802 -1.901 -1.767; C 1.277 -0.435 -3.723; C 2.015 -0.507 -2.398; C 2.875 0.721 -2.166; C 2.848 -1.775 -2.309; O 1.028 -0.598 -1.374; H 0.643 -1.314 -3.848; H 1.987 -0.396 -4.550; H 0.647 0.454 -3.763; H 3.393 0.650 -1.209; H 2.265 1.623 -2.154; H 3.619 0.808 -2.958; H 3.340 -1.840 -1.338; H 3.613 -1.778 -3.087; H 2.217 -2.655 -2.439; C 1.964 0.236 3.728; C 1.543 1.024 2.494; C 2.773 1.444 1.704; C 0.711 2.226 2.907; O 0.745 0.125 1.725; H 2.602 0.848 4.369; H 2.520 -0.658 3.441; H 1.090 -0.071 4.303; H 3.347 0.562 1.411; H 2.480 1.993 0.811; H 3.416 2.079 2.316; H -0.194 1.896 3.420; H 1.280 2.865 3.586; H 0.429 2.806 2.033; C -1.386 3.513 -0.049; C -0.175 3.036 -0.845; C 0.911 4.106 -0.810; C -0.577 2.757 -2.288; O 0.377 1.877 -0.248; H -1.808 4.408 -0.510; H -2.147 2.737 -0.019; H -1.102 3.762 0.974; H 1.793 3.776 -1.361; H 1.209 4.311 0.220; H 0.554 5.036 -1.257; H -1.019 3.646 -2.741; H 0.297 2.479 -2.880; H -1.303 1.946 -2.328"}}, {"species": "Mo(OtBu)4", "name": "tetrakis(tert-butoxo)molybdenum", "formula": "C16H36MoO4", "spin": "singlet", "spins_tried": ["singlet", "triplet"], "electronic_energies_of_other_low_spins_over_this_one_kJ_per_mol": {"triplet": {"ωB97M-V": 3.7, "PBE0-D3(BJ)": -6.1, "r²SCAN-D4": -3.0, "ωB97M(2)": 15.2}}, "starts_relaxed": {"by the learned potential": 98, "by DFT, until clearly higher": 5}, "in_PBE0-D3(BJ)": {"bonds_to_the_centre": [{"ligand": "OtBu", "count": 4, "distances_Å": {"Mo–O": 1.855}, "bond_order": 0.97, "relaxed_force_constant_N_per_m": 371, "ligand's_intrinsic_charge_e": -0.32}], "angles_degrees": {"O–Mo–O": [95, 96, 144]}, "centre's_charge_e": {"intrinsic": 1.27, "Bader": 2.13}, "dipole_moment_D": 0.09, "highest_filled_level_eV": -4.63, "orbital_gap_eV": 3.87, "zero_point_energy_kJ_per_mol": 1320.9, "entropy_at_298_K_J_per_mol_K": 768, "strongest_harmonic_infrared_bands_[cm⁻¹,km/mol]": [[605, 254], [994, 778], [1002, 409], [1210, 622], [3136, 376]], "atoms_Å": "Mo 0.000 0.000 0.000; C -3.372 1.360 0.485; C -2.383 1.850 -0.561; C -3.085 2.136 -1.878; C -1.639 3.081 -0.068; O -1.457 0.805 -0.818; H -3.874 0.457 0.136; H -2.847 1.123 1.413; H -4.125 2.122 0.697; H -2.363 2.458 -2.629; H -3.583 1.235 -2.242; H -3.832 2.922 -1.755; H -1.102 2.858 0.856; H -2.337 3.898 0.127; H -0.913 3.412 -0.811; C 1.402 2.541 -2.618; C 2.004 1.325 -1.930; C 3.452 1.580 -1.542; C 1.894 0.101 -2.824; O 1.285 1.119 -0.726; H 1.460 3.411 -1.962; H 1.936 2.767 -3.543; H 0.354 2.356 -2.858; H 3.516 2.439 -0.873; H 4.062 1.779 -2.425; H 3.860 0.711 -1.023; H 2.460 0.252 -3.745; H 2.288 -0.781 -2.316; H 0.852 -0.089 -3.087; C -1.301 -3.966 0.257; C -0.338 -3.025 -0.450; C -0.482 -3.138 -1.959; C 1.095 -3.298 -0.021; O -0.707 -1.710 -0.065; H -1.088 -5.004 -0.004; H -1.214 -3.854 1.339; H -2.328 -3.737 -0.030; H 0.197 -2.440 -2.453; H -1.502 -2.896 -2.259; H -0.247 -4.149 -2.297; H 1.777 -2.595 -0.506; H 1.202 -3.181 1.058; H 1.392 -4.312 -0.296; C 1.893 -0.476 3.724; C 0.590 -0.157 3.010; C 0.109 1.241 3.367; C -0.474 -1.193 3.337; O 0.878 -0.203 1.621; H 2.250 -1.465 3.432; H 2.656 0.257 3.460; H 1.754 -0.463 4.807; H -0.074 1.325 4.440; H -0.820 1.465 2.840; H 0.856 1.982 3.080; H -0.706 -1.182 4.404; H -0.129 -2.192 3.067; H -1.391 -0.989 2.780"}}, {"species": "OtBu", "name": "tert-butoxyl radical", "formula": "C4H9O", "smiles": "CC(C)(C)[O]", "spin": "doublet", "⟨S²⟩_in_ωB97M-V": 0.754}], "notes_on_the_results": {"doubts": ["The methods disagree on the spin of Mo(OtBu)4: the triplet is lower in PBE0-D3(BJ) and r²SCAN-D4. Every value is for the singlet."]}, "run_times": ["search over shapes, conformers and spins, with the learned potential OrbMol-v2, 3 runs (14 to 71 atoms): 17 to 1,949 s each on 4 vCPUs (AMD EPYC, Intel Xeon).", "PBE0-D3(BJ) relaxations and vibrations, in the DFT code (71 atoms): 155 s on one H200.", "single points in four functionals, with PBE0's charges and bond orders, in the DFT code (71 atoms): 76 s on one H200.", "PBE0-D3(BJ) relaxations and vibrations, in the DFT code (57 atoms): 5,426 s on 32 vCPUs (AMD EPYC).", "single points in four functionals, with PBE0's charges and bond orders, in the DFT code, 2 runs (57 atoms): 1,064 to 2,363 s each on 32 vCPUs (AMD EPYC, Intel Xeon).", "PBE0-D3(BJ) relaxations and vibrations, in the DFT code (14 atoms): 50 s on 4 vCPUs (AMD EPYC).", "single points in four functionals, with PBE0's charges and bond orders, in the DFT code (14 atoms): 85 s on 4 vCPUs (AMD EPYC).", "PBE0 single points without and with spin–orbit coupling, in the DFT code (71 atoms): 638 s on 32 vCPUs (AMD EPYC).", "PBE0 single points without and with spin–orbit coupling, in the DFT code (57 atoms): 168 s on 16 vCPUs (AMD EPYC).", "PBE0 single points without and with spin–orbit coupling, in the DFT code (14 atoms): 50 s on 4 vCPUs (AMD EPYC).", "PBE0-D3(BJ) single points of the two unrelaxed fragments, in the DFT code (57 atoms): 108 s on 32 vCPUs (AMD EPYC)."]}